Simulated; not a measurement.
{"film": "densified amorphous SiO₂", "guest": "Ti", "method": "Plane-wave PAW DFT in our DFT code, at Γ, in fixed periodic cells with one added atom of the guest. Many starts were proposed by a learned potential, and r²SCAN found every structure here, with a cutoff of 330 eV, coarse grids and a held total spin. Energies are single points at those structures, with a free spin and the program's search for lower electronic states, in r²SCAN, r²SCAN+rVV10 and PBEsol at 570 eV, and in HSE06 and DD-PBE0 at 510 eV. (The cutoffs are smooth, and the program's warnings quote their upper ends, 10% higher.) Another method may prefer another site, spin or path than r²SCAN's. DD-PBE0 is PBE0 with 1/ε∞ of exact exchange, here 0.43. A full shell with a wide gap was tested for a magnetic state only in r²SCAN. There is no spin–orbit coupling, and no thermal or zero-point term. A cell's highest filled and lowest empty Kohn–Sham levels are given where they lie at the guest, shifted for its images, which can put them outside the gap.", "cells": "The film is modelled by 5 periodic cells, with no surface, which were chosen from 12 for a low energy and a wide gap. Each was built from chosen groups, with no dangling bond, by Wooten, Winer and Weaire's bond switching on our own rough springs, at a chosen 2.7 g/cm³, so its chemistry is assumed, and a deposited film has more defects. The learned potential PET-MAD-S 1.6 then relaxed each, with or without a brief anneal, and kept whichever of 40 or more local disturbances lowered it, and r²SCAN+rVV10 relaxed it to zero stress. This record uses 2 of them.", "check_against_measurements": "We found no measured energy of solution or charge level to check these against. Ten ions' bonds in silica, two silicate glasses and As₂Se₃ were a mean of 3.7% from those in X-ray absorption, and mostly too long, which missed our mark of 3%. The measured ions have compensating charges nearby, which these lack, and six are in a glass of another composition.", "known_errors": "Cells scatter by a median 0.14 eV, and in 10 trials another seed's first search moved the stablest energy by a mean of 0.15 eV (each about 6% of a typical one), and at worst by 0.65 eV. In cells four times as large, 9 energies at charge +1 moved by a mean of 0.02 eV (about 1%), 16 at +2 by 0.10 eV (2%), and 10 at higher charges by 0.25 eV (5%), and at worst by 0.53 eV. About a tenth of charged sites have a potential that is centred away from the guest, and can be further off. VASP's r²SCAN, at the same structures, differed from 21 energies of solution by a mean of 0.04 eV (1.5%). A search twice as hard found a site over 0.1 eV lower for 16 of 81 charges, and ended that much higher for 3. Real films have rarer and deeper sites, and other defects, than a few small cells do, and their density may differ.", "film_alone": {"atoms_in_a_cell": {"Si": 40, "O": 80}, "density_g_per_cm3": 2.57, "r²SCAN_permittivity_at_Γ_as_a_median_of_three_cells": {"static": 4.32, "optical": 2.33}, "gap_at_Γ_eV": {"r²SCAN": 6.37, "r²SCAN+rVV10": 6.26, "PBEsol": 5.62, "HSE06": 7.54, "DD-PBE0": 10.23}}, "definitions": "An energy of solution is that of moving one atom from its own crystal (hcp Ti, relaxed in each semilocal method on a dense mesh), or from the vacuum, to the lowest site found in a cell. Any electrons go to or from the middle of that method's gap. A real contact sets another Fermi level, and each eV higher adds the charge × 1 eV, so a negative energy needn't mean that the metal dissolves. A charge is the whole cell's, and needn't be the guest's oxidation state. Its images are corrected by Kumagai and Oba's scheme. Charges from 0 to +3 were tried. A learned potential relaxed over 100 starts in a cell, in its voids and its bonds, and at each charge r²SCAN relaxed the lowest few and some others. The guest replaces no atom, so a slow reaction with the film could end lower. A charge has values only if r²SCAN leaves no loose electron, hole or spin in the film in at least half of the cells, though the film's own bonds may take up or give a pair of electrons. A level under 0 or over the gap lies in a band. Two of the film's atoms count as bonded up to 0.33 Å over their covalent radii's sum, unless both are Si, Ge, B or P and they share two or more N, O or C neighbours. A bond is listed as broken or made only if their distance also changes by over 0.5 Å, and a metal's contacts with metals, Si or Ge aren't listed.", "stablest_charge_at_mid-gap": {"r²SCAN": "+2", "r²SCAN+rVV10": "+2", "PBEsol": "+1", "HSE06": "+2", "DD-PBE0": "+2"}, "its_mean_energy_of_solution_eV": {"from_its_crystal": {"r²SCAN": 0.74, "r²SCAN+rVV10": 0.54, "PBEsol": 1.15}, "from_the_free_atom": {"r²SCAN": -3.9, "r²SCAN+rVV10": -4.34, "PBEsol": -4.67, "HSE06": -4.27, "DD-PBE0": -4.83}}, "references'_moments_μB": {"the_free_atom": {"r²SCAN": 4.0, "r²SCAN+rVV10": 4.0, "PBEsol": 4.0, "HSE06": 2.0, "DD-PBE0": 2.0}}, "mean_charge_levels_over_the_valence_edge_eV": {"r²SCAN": {"+3/+2": 1.42, "+2/+1": 3.2, "+1/0": 4.13}, "r²SCAN+rVV10": {"+3/+2": 1.42, "+2/+1": 3.2, "+1/0": 4.11}, "PBEsol": {"+3/+2": 1.58, "+2/+1": 2.46, "+1/0": 3.93}, "HSE06": {"+3/+2": 2.16, "+2/+1": 4.21, "+1/0": 4.96}, "DD-PBE0": {"+3/+2": 3.49, "+2/+1": 6.16, "+1/0": 6.45}}, "methods_agree_on": {"the_stablest_charge": false, "the_sign_from_its_crystal": true, "the_sign_from_the_free_atom": true}, "by_charge": {"0": {"mean_from_its_crystal_eV": {"r²SCAN": 1.7, "r²SCAN+rVV10": 1.58, "PBEsol": 2.28}, "mean_from_the_free_atom_eV": {"r²SCAN": -2.95, "r²SCAN+rVV10": -3.29, "PBEsol": -3.55, "HSE06": -2.65, "DD-PBE0": -2.45}, "r²SCAN_lowest_sites": {"cell 1": {"from_its_crystal_eV": 1.68, "film's_bonds_changed": {"broken": {"Si–O": 1}}, "neighbours_Å": "O 1.91, O 2.23, O 2.36, O 2.48, Si 2.51", "guest's_Bader_charge_e": 1.46, "cell's_moment_μB": 2.0, "guest's_Hirshfeld_moment_μB": 1.65, "highest_filled_level": {"over_the_film's_valence_edge_eV": 4.74, "share_on_the_guest": 0.76}, "lowest_empty_level": {"over_the_film's_valence_edge_eV": 5.91, "share_on_the_guest": 0.73}, "atoms_within_3.6_Å_of_the_guest_xyz": "O -0.18 0.34 -1.88; O -2.12 0.61 0.33; O 1.13 1.88 0.88; O -0.94 -0.48 2.25; Si 2.36 -0.85 0.18; Si -2.46 -0.21 1.70; O -0.88 2.87 -0.40; Si 1.00 0.09 -2.92; Si -2.31 2.21 -0.07; Si 0.65 3.19 0.00; O -1.05 -3.12 0.38; O 2.97 0.07 1.52; Si 2.55 1.59 1.72; O 2.48 -2.40 0.71; O 1.55 -1.45 -2.85"}, "cell 2": {"from_its_crystal_eV": 1.71, "film's_bonds_changed": {"broken": {"Si–O": 1}}, "neighbours_Å": "O 1.89, O 2.30, O 2.37, Si 2.57, O 2.61", "guest's_Bader_charge_e": 1.42, "cell's_moment_μB": 2.0, "guest's_Hirshfeld_moment_μB": 1.68, "highest_filled_level": {"over_the_film's_valence_edge_eV": 4.63, "share_on_the_guest": 0.8}, "lowest_empty_level": {"over_the_film's_valence_edge_eV": 6.06, "share_on_the_guest": 0.73}, "atoms_within_3.6_Å_of_the_guest_xyz": "O 1.11 -0.13 -1.52; O -1.75 0.27 -1.46; O -2.15 0.31 0.93; Si 0.38 2.46 0.64; O 1.48 -1.49 1.56; O -0.58 -0.69 2.81; Si -3.05 0.45 -0.44; Si -1.83 0.29 2.54; Si 2.46 0.39 -2.17; O -1.19 3.09 0.89; Si 0.91 -1.25 3.09; Si -1.57 0.20 -3.09"}}}, "+1": {"mean_from_its_crystal_eV": {"r²SCAN": 0.76, "r²SCAN+rVV10": 0.61, "PBEsol": 1.15}, "mean_from_the_free_atom_eV": {"r²SCAN": -3.89, "r²SCAN+rVV10": -4.27, "PBEsol": -4.67, "HSE06": -3.83, "DD-PBE0": -3.78}, "r²SCAN_lowest_sites": {"cell 1": {"from_its_crystal_eV": 0.74, "charge_correction_in_that_eV": 0.4, "film's_bonds_changed": {"broken": {"Si–O": 1}}, "neighbours_Å": "O 1.78, O 2.15, O 2.21, O 2.38, Si 2.52", "guest's_Bader_charge_e": 1.79, "cell's_moment_μB": 1.0, "guest's_Hirshfeld_moment_μB": 0.9, "highest_filled_level": {"over_the_film's_valence_edge_eV": 2.02, "share_on_the_guest": 0.84}, "lowest_empty_level": {"over_the_film's_valence_edge_eV": 3.65, "share_on_the_guest": 0.77}, "atoms_within_3.6_Å_of_the_guest_xyz": "O -0.07 0.15 -1.77; O 1.04 1.74 0.71; O -2.13 0.55 0.25; O -0.97 -0.59 2.09; Si 2.33 -0.96 0.16; O -0.96 2.78 -0.53; Si -2.52 -0.28 1.62; Si 1.00 -0.03 -3.00; Si 0.56 3.13 -0.12; Si -2.39 2.15 -0.16; O 2.86 -0.02 1.47; Si 2.47 1.52 1.62; O -1.12 -3.16 0.27; O 2.37 -2.51 0.61; O 1.20 -1.48 2.98"}, "cell 2": {"from_its_crystal_eV": 0.77, "charge_correction_in_that_eV": 0.42, "film's_bonds_changed": {"broken": {"Si–O": 1}}, "neighbours_Å": "O 1.78, O 2.21, O 2.22, O 2.51, Si 2.60, O 2.84", "guest's_Bader_charge_e": 1.72, "cell's_moment_μB": 1.0, "guest's_Hirshfeld_moment_μB": 0.93, "highest_filled_level": {"over_the_film's_valence_edge_eV": 1.97, "share_on_the_guest": 0.86}, "lowest_empty_level": {"over_the_film's_valence_edge_eV": 3.66, "share_on_the_guest": 0.78}, "atoms_within_3.6_Å_of_the_guest_xyz": "O 1.24 0.02 -1.28; O -2.02 0.27 0.86; O -1.64 0.22 -1.49; O -0.30 -0.65 2.41; Si 0.49 2.47 0.63; O 1.81 -1.59 1.50; Si -1.68 0.22 2.48; Si -2.97 0.41 -0.50; O -1.07 3.02 0.88; Si 2.60 0.39 -2.09; Si 1.12 -1.31 2.96; Si -1.47 0.14 -3.14; O 1.26 2.63 2.07"}}}, "+2": {"mean_from_its_crystal_eV": {"r²SCAN": 0.74, "r²SCAN+rVV10": 0.54, "PBEsol": 1.5}, "mean_from_the_free_atom_eV": {"r²SCAN": -3.9, "r²SCAN+rVV10": -4.34, "PBEsol": -4.32, "HSE06": -4.27, "DD-PBE0": -4.83}, "r²SCAN_lowest_sites": {"cell 1": {"from_its_crystal_eV": 0.69, "charge_correction_in_that_eV": 1.51, "film's_bonds_changed": "none", "neighbours_Å": "O 2.14, O 2.25, O 2.34, O 2.35, O 2.39, O 2.43, O 2.48", "guest's_Bader_charge_e": 1.63, "cell's_moment_μB": 2.0, "guest's_Hirshfeld_moment_μB": 1.75, "highest_filled_level": {"over_the_film's_valence_edge_eV": 1.78, "share_on_the_guest": 0.85}, "lowest_empty_level": {"over_the_film's_valence_edge_eV": 3.74, "share_on_the_guest": 0.82}, "atoms_within_3.6_Å_of_the_guest_xyz": "O -1.16 -0.50 -1.73; O 1.48 0.87 1.46; O 0.80 1.09 -1.91; O 2.20 -0.76 -0.26; O -0.97 2.17 0.19; O -2.07 0.25 1.26; O -0.50 -2.42 0.21; Si -0.25 0.29 -2.89; Si 2.62 -0.34 1.29; Si -1.78 1.85 1.59; O -0.64 1.81 2.74; O 1.22 -2.65 -1.74; Si 0.99 1.92 2.68; Si -2.79 -0.91 -1.83; Si 1.90 2.36 -1.76; Si -0.11 -3.34 -1.15; Si 2.62 -2.09 -1.20; O 1.22 3.31 -0.64"}, "cell 2": {"from_its_crystal_eV": 0.79, "charge_correction_in_that_eV": 1.51, "film's_bonds_changed": "none", "neighbours_Å": "O 2.22, O 2.27, O 2.27, O 2.36, O 2.38, O 2.41", "guest's_Bader_charge_e": 1.64, "cell's_moment_μB": 2.0, "guest's_Hirshfeld_moment_μB": 1.79, "highest_filled_level": {"over_the_film's_valence_edge_eV": 1.41, "share_on_the_guest": 0.87}, "lowest_empty_level": {"over_the_film's_valence_edge_eV": 2.85, "share_on_the_guest": 0.85}, "atoms_within_3.6_Å_of_the_guest_xyz": "O -2.06 0.19 -0.80; O -0.18 0.23 2.25; O -1.43 -1.65 0.64; O 0.60 0.18 -2.27; O 2.04 -0.28 1.20; O 0.49 2.23 -0.78; Si 1.41 0.37 2.57; Si -2.79 -1.17 -0.19; Si 1.15 1.77 -2.25; Si 0.24 -1.18 -3.21; O 3.23 -0.57 -1.02; O 0.67 -2.50 -2.36; O -2.44 1.46 2.04; Si -2.83 1.48 -1.54; Si -1.45 0.83 3.16; Si 3.40 -1.02 0.54"}}}, "+3": {"mean_from_its_crystal_eV": {"r²SCAN": 2.5, "r²SCAN+rVV10": 2.25, "PBEsol": 2.73}, "mean_from_the_free_atom_eV": {"r²SCAN": -2.14, "r²SCAN+rVV10": -2.62, "PBEsol": -3.1, "HSE06": -2.66, "DD-PBE0": -3.21}, "r²SCAN_lowest_sites": {"cell 1": {"from_its_crystal_eV": 3.17, "charge_correction_in_that_eV": 3.35, "film's_bonds_changed": "none", "neighbours_Å": "O 2.02, O 2.13, O 2.17, O 2.19, O 2.20, O 2.38, O 2.58", "guest's_Bader_charge_e": 2.1, "cell's_moment_μB": 1.0, "guest's_Hirshfeld_moment_μB": 0.92, "highest_filled_level": {"over_the_film's_valence_edge_eV": -1.24, "share_on_the_guest": 0.83}, "lowest_empty_level": {"over_the_film's_valence_edge_eV": -0.21, "share_on_the_guest": 0.83}, "atoms_within_3.6_Å_of_the_guest_xyz": "O -1.17 -0.51 -1.57; O 1.36 0.72 1.47; O 0.74 1.00 -1.78; O 2.00 -0.87 -0.20; O -0.89 1.99 0.25; O -2.02 0.11 1.26; O -0.52 -2.51 0.29; Si -0.29 0.22 -2.83; Si 2.58 -0.46 1.33; Si -1.79 1.72 1.64; O -0.67 1.70 2.82; Si 1.89 2.29 -1.70; Si 0.95 1.82 2.74; Si -2.85 -0.96 -1.73; O 1.15 -2.80 -1.70; Si -0.39 3.44 -0.46; O 1.21 3.25 -0.60; Si 2.54 -2.20 -1.17"}, "cell 2": {"from_its_crystal_eV": 1.84, "charge_correction_in_that_eV": 3.25, "film's_bonds_changed": {"broken": {"Si–O": 1}, "made": {"Si–O": 1}}, "neighbours_Å": "O 1.79, O 2.06, O 2.14, O 2.18, O 2.18, O 2.45", "guest's_Bader_charge_e": 2.04, "cell's_moment_μB": 1.0, "guest's_Hirshfeld_moment_μB": 0.92, "highest_filled_level": {"over_the_film's_valence_edge_eV": -0.34, "share_on_the_guest": 0.84}, "lowest_empty_level": {"over_the_film's_valence_edge_eV": 1.34, "share_on_the_guest": 0.78}, "atoms_within_3.6_Å_of_the_guest_xyz": "O 1.01 -0.16 1.47; O 0.72 -1.44 -1.28; O 1.76 0.73 -0.97; O -1.71 0.81 -1.08; O -1.78 -1.21 0.35; O -0.83 2.17 0.78; Si 2.14 -0.71 -1.74; Si -2.84 -0.35 -0.63; Si -1.74 2.42 -0.57; Si 0.92 0.30 3.01; Si 2.75 1.86 -0.22; Si -1.77 -2.90 0.42; Si 0.32 -2.99 -1.82; O 0.21 1.73 3.06; O -0.76 -3.39 -0.72"}}}}, "run_times": ["the guest's starting places, by geometry alone, 2 runs: 8 to 9 s each on 4 vCPUs (AMD EPYC 9755).", "relaxations with a learned potential, and not DFT, 16 runs (121 atoms): 3 to 26 s each on one shared H100.", "relaxations at each charge, in r²SCAN at the searches' cutoff, in our DFT code, 2 runs (121 atoms): 134 to 136 s each on one H100.", "single points in r²SCAN, then r²SCAN+rVV10, then PBEsol, with the search for lower states, in our DFT code, 10 runs (120 to 121 atoms): 51 to 302 s each on 8 vCPUs (AMD EPYC, AMD EPYC 9755).", "single points in HSE06, then DD-PBE0, with the search for lower states, in our DFT code, 2 runs (120 atoms): 13 to 21 s each on one H200.", "single points in HSE06, then DD-PBE0, with the search for lower states, in our DFT code, 8 runs (121 atoms): 30 to 53 s each on one H100.", "relaxations of the film with the guest taken out, in r²SCAN at the searches' cutoff, in our DFT code, 2 runs (120 atoms): 281 to 312 s each on 4 vCPUs (AMD EPYC 9755).", "the free atom in r²SCAN, in our DFT code (1 atoms): 245 s on 8 vCPUs (AMD EPYC).", "the free atom in r²SCAN+rVV10, in our DFT code (1 atoms): 95 s on 8 vCPUs (AMD EPYC).", "the free atom in PBEsol, in our DFT code (1 atoms): 60 s on 8 vCPUs (AMD EPYC).", "the free atom in HSE06, in our DFT code (1 atoms): 80 s on 8 vCPUs (AMD EPYC).", "the free atom in DD-PBE0, in our DFT code (1 atoms): 161 s on 8 vCPUs (AMD EPYC 9755).", "the guest's own crystal, relaxed in r²SCAN, in our DFT code (2 atoms): 14 s on 8 vCPUs (AMD EPYC).", "the guest's own crystal, relaxed in r²SCAN+rVV10, in our DFT code (2 atoms): 18 s on 8 vCPUs (AMD EPYC).", "the guest's own crystal, relaxed in PBEsol, in our DFT code (2 atoms): 10 s on 8 vCPUs (AMD EPYC)."]}